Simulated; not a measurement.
{"formula": "Rh3Ga2Al", "space_group": "P4/mmm", "property": "relaxed structure and formation energy", "method": {"name": "r²SCAN", "program": "dft", "known_error": "On alloys and other crystals with few anions or none in our tests, it missed measured formation enthalpies by 0.05 eV per atom and volumes by 1.5% on average. Its competing phases and elements may have used one too. Put on one zero, their energies agreed within 0.13 meV per atom in nine of ten, but about one magnetic run in fifty ended in another state."}, "notes": ["A learned potential took the relaxation's first steps, and DFT finished it. No distortion of lower symmetry was looked for, except any that an order of spins or orbitals brings, so the crystal may be unstable against one.", "The hull is built from a list of measured and predicted phases of these elements, in the same method. Most of those were relaxed by a learned potential and then loosely by DFT, which in a few left the potential's cell as it was.", "In our tests the cohesive energies of 22 transition metals missed by 0.4 eV per atom on average, and a compound carries its elements' errors in proportion.", "The states at the Fermi level are averaged over about 0.1 eV.", "A label such as Rh1 counts that element's sites, in the structure's order.", "The formation energy is relative to fcc Rh, α-Ga and fcc Al.", "Our list of phases has no other structure of this formula, so none was compared."], "values": {"formation_energy_eV_per_atom": -0.873, "energy_above_hull_meV_per_atom": 1, "cohesive_energy_eV_per_atom": 5.14, "band_gap_eV": 0.0, "states_at_fermi_level_per_eV_per_atom": 0.28, "unenhanced_sommerfeld_coefficient_mJ_per_K2_per_mol_of_atoms": 0.65, "density_g_per_cm3": 9.81, "volume_Å3_per_atom": 13.41, "magnetic_order": "none", "dimensions_of_bonding": 3, "is_polar": false, "nearest_neighbours_Å": {"Rh–Al": 2.59, "Rh–Ga": 2.59}, "neighbours": {"Rh1": "8 Ga at 2.60 Å and 6 Rh (4 at 2.99 and 2 at 3.00 Å)", "Rh2": "4 Al at 2.59 Å, 4 Ga at 2.59 Å and 6 Rh (1 at 2.97, 4 at 2.99 and 1 at 3.00 Å)", "Ga": "8 Rh (4 at 2.59 and 4 at 2.60 Å), 1 Al at 2.98 Å and 5 Ga (4 at 2.99 and 1 at 3.01 Å)", "Al": "8 Rh at 2.59 Å, 2 Ga at 2.98 Å and 4 Al at 2.99 Å"}, "lowest_mixture_of_other_formulas": [{"formula": "Rh2GaAl", "space_group": "P4/mmm", "share_of_atoms": 0.667, "formation_energy_eV_per_atom": -0.947, "structure_is_by_analogy": true}, {"formula": "RhGa", "space_group": "Pm-3m", "share_of_atoms": 0.333, "formation_energy_eV_per_atom": -0.727, "structure_is_from": "the Materials Project"}], "energy_above_that_mixture_meV_per_atom": 1}, "structure": {"cell": {"a": 2.993, "c": 8.98}, "sites": [["Rh", "1a", 0, 0, 0], ["Rh", "2g", 0, 0, 0.3345], ["Ga", "2h", 0.5, 0.5, 0.1678], ["Al", "1d", 0.5, 0.5, 0.5]], "relaxed_in": "r²SCAN", "before_relaxation": {"source": "a calculated one from the Alexandria database", "space_group": "P4/mmm", "cell": {"a": 3.025, "c": 9.071}, "sites": [["Rh", "1a", 0, 0, 0], ["Rh", "2g", 0, 0, 0.3356], ["Ga", "2h", 0.5, 0.5, 0.1679], ["Al", "1d", 0.5, 0.5, 0.5]]}}, "notes_on_the_results": {"notes": ["The relaxed crystal is itself among the listed phases, one from Alexandria.", "No lower state came from starting with parallel spins.", "Its electrons could fill whole bands, but these overlap the next by at least 1.34 eV."]}, "run_times": {"relaxation_and_ground_state": ["The learned potential PET-MAD, first guess at the structure, which DFT may not use (6 atoms): 10 s on 4 vCPUs (AMD EPYC).", "r²SCAN single point, 5 runs (6 atoms): from 7 s (392 k-points, light settings) to 9 s (392 k-points, spin-polarised, light settings) on 4 vCPUs (AMD EPYC), summing to 43 s.", "r²SCAN relaxation (6 atoms, 486 k-points, 5 steps): 11 s on 4 vCPUs (AMD EPYC).", "r²SCAN single point with band energies (6 atoms, 486 k-points, bands at 247 k-points): 12 s on 4 vCPUs (AMD EPYC).", "Together these used 5.1 vCPU-minutes."]}}